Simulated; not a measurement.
{"formula": "In2SnTeO8", "space_group": "Cmmm", "property": "Mössbauer parameters", "of": {"nucleus": "119Sn"}, "method": {"name": "r²SCAN", "program": "dft", "known_error": "In our tests its isomer shifts missed 27 measured ones by 0.12 mm/s on average, and its splittings were typically a quarter off, and too large for tin(II)."}, "notes": ["The parameters are for atoms at rest. Velocities are for the γ ray of 23.87 keV. The splitting has the sign of eQVzz, for the excited level's tabulated quadrupole moment Q of −132 mb (Stone, IAEA, INDC(NDS)-0833, 2021).", "The isomer shift is against CaSnO₃ or SnO₂, from the density at the nucleus by a straight line that is fitted to the measured shifts of 27 sites. How well it ranks similar crystals hasn't been tested.", "Spin–orbit coupling is left out, which can move the gradients at and beside In, Sn and Te. In our tests it moved some heavy elements' by next to nothing, and Bi's in Bi₂Se₃ by over half.", "Where the asymmetry is near 1, the signs and Vzz's axis say little.", "The remaining notes are on the crystal's structure and ground state.", "The gap of an oxide of Zn, Cd, In or tetravalent Sn in r²SCAN is often half the real one."], "structure": {"cell": {"a": 6.654, "b": 6.955, "c": 6.425}, "sites": [["In", "4k", 0, 0, 0.2501], ["Sn", "2b", 0.5, 0, 0], ["Te", "2c", 0.5, 0, 0.5], ["O", "4g", 0.2028, 0, 0], ["O", "4h", 0.2121, 0, 0.5], ["O", "8n", 0, 0.3172, 0.2696]], "relaxed_in": "r²SCAN", "starting_structure": "a calculated one from the Alexandria database"}, "values": {"sites": {"Sn": {"isomer_shift_mm_per_s": 0.19, "quadrupole_splitting_mm_per_s": 1.88, "Vzz_1e21_V_per_m2": -20.3, "asymmetry": 0.85, "Vzz_axis": "along a (towards a neighbouring O)"}}}, "ground_state": {"method": "r²SCAN", "program": "dft", "energy_above_hull_meV_per_atom": 49, "magnetic_order": "none"}, "notes_on_the_results": {"notes": ["By Löwdin's projections, Sn's valence shell holds 0.83 s and 1.41 p electrons, of which the p orbital along the axis of Vzz holds 0.49 electrons, and the two across it 0.46 each on average. These counts move charge from anions to cations, so they compare only between sites with like neighbours, and to about 0.03 electron. In our tests an imbalance of under 0.2 electron followed the gradient poorly. In a few test crystals an s electron was worth about +3.6 mm/s of shift, and a p electron −0.4."]}, "run_times": {"this_property": ["r²SCAN single point with electric field gradients (12 atoms, 256 k-points): 14 s on 4 vCPUs (AMD EPYC).", "r²SCAN single point (12 atoms, 256 k-points): 19 s on 4 vCPUs (AMD EPYC).", "Together these used 2.2 vCPU-minutes."]}}